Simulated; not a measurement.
{"reaction": "[Y(HO₂)₂(H₂O)₅]⁺ + HO₂⁻ ⇌ [Y(HO₂)₃(H₂O)₃] + 2 H₂O", "what": "Binding of HO₂⁻, to give Y(III) with 3 × peroxide, at a net charge of 0", "ligand": {"name": "peroxide", "as_a_neutral_molecule": "H₂O₂", "SMILES_without_its_movable_protons,_and_with_its_donors_numbered": "[O-:1][O-:2]"}, "about": "An equilibrium in water at 25 °C and infinite dilution, of the sort that decides what wet etches, cleans and polishes dissolve and keep in solution. A complex here has one central atom, and is given in its lowest form found, with whatever number of bound waters that has. Ions and ligands are crossed to fill series, so many of these species would really precipitate, polymerise or react further, or form too slowly to be seen, and none of that is considered.", "series": ["Binding of HO₂⁻, to give M(III) with 3 × peroxide, at a net charge of 0", "Binding of L, with a charge of −1, to give Y(III) with 3 × L, at a net charge of 0", "Binding of HO₂⁻, to give Y(III) with n × peroxide, at a net charge of +3 − n"], "method": {"solvent": "There are two models of the water, both inside a continuum. The fuller one gives each solute 12 explicit outer waters, beyond any that are bound to its centre. The other has no outer waters. The continuum has no hydrogen bonds, and hydrates small or highly charged ions too weakly, so without outer waters a reaction that neutralises charge is often too favourable by many powers of ten.", "structures": "The learned potential OrbMol-v2, with a cheap continuum and corrections from DFT, searched the number of bound waters, the donors, the protons' places, the shape and the conformation. The lowest forms were then relaxed in B3LYP-D4 by PySCF, in C-PCM water with SMD's radii, with def2-SVP on H to F, def2-TZVP on heavier atoms (less the main groups' f functions), and diffuse functions on N, chalcogens and halogens. They were ranked by their free energy in ωB97M-V, the main method, less 8 kJ/mol for each bound water, which is our estimate of its gain from outer waters. The lowest was given outer waters, as were any close second and any likely form with one or two more bound waters, which may last only among outer ones. The lowest of those was then taken, by that method and the potential's vibrations, or by DFT's own where those were in doubt. It's used in every method. The model with no outer waters uses the form from which that cluster was begun, which needn't be its own lowest. Except under its clusters, a species is described below as it is with no outer waters.", "outer_waters": "The learned potential searched about 250 arrangements of the outer waters on that form, and B3LYP-D4 relaxed the whole of the likeliest cluster in which the solute keeps its protons and ligands. Its vibrations are from one-sided differences of DFT's forces, less the potential's estimate of their anharmonic error. A solute X has the chemical potential of X(H₂O)₁₂, less that of (H₂O)₁₂ at a twelfth of the liquid's concentration. One minimum so stands for the liquid's many arrangements. Bound waters may come off as it relaxes, which leaves more than 12 outer ones, and those further ones are subtracted at water's own chemical potential. The solute's conformation isn't searched again among the waters, so it may keep an inner hydrogen bond that they would really open. A free ligand, or an ion with only water's ligands, usually has the mean of two or three independent searches. Any CCSD(T) value with outer waters is ωB97M-V's, plus what CCSD(T) changes in the reaction without them, in which each proton is for this counted as H₃O⁺ less H₂O. There is none if a species has another form among the waters.", "free_energies": "All methods share the terms for nuclear motion: a rigid rotor with B3LYP-D4's unscaled harmonic vibrations, from differences of its forces, with Grimme's free-rotor entropy for modes under about 100 cm⁻¹. Small imaginary wavenumbers, which waters' nearly free turns often give, count as real. The terms include the spin's multiplicity and the symmetry number, which for a complex and its clusters is that of its donors on the nearest ideal polyhedron, halved if it's chiral and its ligand isn't. A linear complex has the whole molecule's, if that is larger. Other forms, conformers and orbital degeneracy aren't counted. Solutes are at 1 mol/L, and water is the pure liquid.", "energies": "Final energies are single points by PySCF, in the def2-TZVPD basis with density fitting, in SMD's continuum of water at 25 °C, with SMD18's radii for Br and I and at least 2 Å for each metal. Elements past Kr have def2's scalar-relativistic core potentials, and there is no other relativity, no spin–orbit coupling and no counterpoise correction. The second continuum is C-PCM, with 1.2 times the van der Waals radii (1.32 Å for H, and at least 2.4 Å for metals) and no surface tensions. The values in a vacuum are on the same structures. There most ions with two or more negative charges don't bind their last electrons, which only the basis holds in. CCSD(T) is a composite estimate of its basis limit in a vacuum, with ωB97M-V's solvation energy added: Hartree–Fock in quadruple zeta, MP2's correlation extrapolated from triple and quadruple zeta (both by PySCF), and Psi4's DLPNO-CCSD(T) less its local MP2 in triple zeta, with its normal cut-offs, but for a tight one on pairs and looser ones on triples. The bases are jun-cc-pV(n+d)Z for H, B to F and Al to Cl, cc-pwCVnZ for the d block, and aug-cc-pwCVnZ less its highest diffuse shell for the heavier p block, with core potentials from Cu on. The d block's outer cores and the heavier p block's d shells are correlated, and other cores are frozen. On 14 small reactions of ours, the local approximation was 0.014 eV (0.6% of their mean size) from canonical CCSD(T) on average, and at most 0.04 eV (3%), and bound every complex a little too weakly.", "water": "With outer waters, a water molecule's chemical potential is the step from (H₂O)₁₂ to (H₂O)₁₃, by the means of about 16 searches of each. Without them, it's that of one molecule in the continuum, at 55.34 mol/L.", "properties": "Charges, spins and Wiberg's bond orders are of ωB97M-V's orbitals in SMD, in intrinsic atomic orbitals that are built on the free atoms' Hartree–Fock orbitals. The frontier levels are that calculation's too, where the lowest empty one is often a diffuse state, and the dipole is about the centre of mass.", "tests": "Of 464 species that were searched again with twice the starts, 13 came out over 14 kJ/mol lower with outer waters, which is 2.5 powers of ten in a constant, and 13 as much higher. The largest fall was 25 kJ/mol. Of 925 searches of outer waters on ions that had several, 1 ended over 25 kJ/mol above their middle one, or the lower of two. Such a stray is left out, but wouldn't be noticed in a complex with a ligand, which nearly always has only one. In 189 reactions with no outer waters, ωB97M-V/def2-QZVPPD was 2.9 kJ/mol from the main method on average (4.2% of their free energies' mean size). In 189 reactions with no outer waters, ωB97M-V by Psi4 was 0.9 kJ/mol from the main method on average (1.3% of their free energies' mean size).", "runs": "The runs below include those on rival forms, whose warnings needn't apply to the forms that are used."}, "results": [{"model": "with 12 outer waters", "equation": "[Y(HO₂)₂(H₂O)₅]⁺ + HO₂⁻ ⇌ [Y(HO₂)₃(H₂O)₃] + 2 H₂O", "known_error": "Against 553 binding constants that were measured, or follow from measured constants, ωB97M-V's values with 12 outer waters were 2.5 powers of ten off on average (50% of their mean size), with a mean error of +1.8. The other methods' average misses were: PBE0-D3(BJ) 3.3, r²SCAN-D4 2.9, CCSD(T) 2.5 (on 131). Between like-charged cases that differ only in the ion or the ligand, the 2741 changes were off by 67% of their measured mean size, and 92% of the 1754 of a power of ten or more had the right sign. Within one oxidation state, the 2708 changes were off by 67% of their measured mean size, and 92% of the 1736 of a power of ten or more had the right sign. The check of ωB97M-V, whose marks were 2 powers of ten, 50% and 85%, was missed. For the 172 with a ligand that we class, like this one, as binding by two donors, the mean error was +2.3, with a standard deviation of 1.8. For the 47 with this case's charges, the mean error was +0.0, with a standard deviation of 2.1. For the 5 with this ion, the mean error was +0.7, with a standard deviation of 1.1. Too few have this ligand to give an error for those.", "scatter": "Independent searches of one solute's outer waters scatter by about 6 kJ/mol, which here is a standard deviation of about 1.5 in the value.", "log₁₀ K of binding": {"ωB97M-V": 5.5, "PBE0-D3(BJ)": 5.9, "r²SCAN-D4": 5.3, "CCSD(T)": 6.8}, "agreement": "The 4 methods agree in sign, and span 1.5, or 27% of ωB97M-V's value. They share the structures and the model of the water, whose errors aren't in that spread."}, {"model": "with no outer waters", "equation": "[Y(HO₂)₂(H₂O)₅]⁺ + HO₂⁻ ⇌ [Y(HO₂)₃(H₂O)₃] + 2 H₂O", "known_error": "Against 553 binding constants that were measured, or follow from measured constants, ωB97M-V's values with no outer waters were 9.3 powers of ten off on average (185% of their mean size), with a mean error of +9.3. The other methods' average misses were: PBE0-D3(BJ) 10.0, r²SCAN-D4 10.1, LC-ωPBE-D3(BJ) 10.4, CCSD(T) 9.1 (on 188). Between like-charged cases that differ only in the ion or the ligand, the 2741 changes were off by 121% of their measured mean size, and 93% of the 1754 of a power of ten or more had the right sign. Within one oxidation state, the 2708 changes were off by 120% of their measured mean size, and 93% of the 1736 of a power of ten or more had the right sign. The check of ωB97M-V, whose marks were 2 powers of ten, 50% and 85%, was missed. For the 172 with a ligand that we class, like this one, as binding by two donors, the mean error was +9.8, with a standard deviation of 4.6. For the 47 with this case's charges, the mean error was +7.4, with a standard deviation of 4.2. For the 5 with this ion, the mean error was +8.9, with a standard deviation of 4.3. Too few have this ligand to give an error for those.", "log₁₀ K of binding": {"ωB97M-V": 12.3, "PBE0-D3(BJ)": 12.8, "r²SCAN-D4": 13.1, "LC-ωPBE-D3(BJ)": 12.7, "CCSD(T)": 13.6}, "agreement": "The 5 methods agree in sign, and span 1.3, or 11% of ωB97M-V's value. They share the structures and the model of the water, whose errors aren't in that spread.", "in_another_continuum": {"ωB97M-V in C-PCM": 17.8}}], "free_energy's_parts_kJ_per_mol": {"ωB97M-V energy in a vacuum": -522.2, "ωB97M-V SMD solvation": 465.5, "B3LYP-D4 nuclear motion, with spin and symmetry": -13.8, "total with no outer waters": -70.5, "ωB97M-V change to the model with outer waters": 39.2, "total with 12 outer waters": -31.3}, "species": [{"species": "[Y(HO₂)₂(H₂O)₅]⁺", "spin": "singlet", "coordination_number": 9, "shape": "distorted tricapped trigonal prismatic", "bonds_to_the_centre": [{"donor": "O of HO₂", "B3LYP-D4_lengths_Å": [2.247, 2.304], "ωB97M-V_bond_orders": [0.47, 0.39]}, {"donor": "OH of HO₂", "B3LYP-D4_lengths_Å": [2.404, 2.428], "ωB97M-V_bond_orders": [0.27, 0.25]}, {"donor": "H₂O", "B3LYP-D4_lengths_Å": [2.418, 2.429, 2.442, 2.442, 2.588], "ωB97M-V_bond_orders": [0.3, 0.3, 0.29, 0.29, 0.21]}], "ωB97M-V_charges_e": {"Y": 1.39, "HO₂, on average": -0.58, "H₂O, on average": 0.15}, "the_ligands'_movable_protons_are_on": {"O, bound to the centre": 2}, "most_positive_proton": {"on": "O", "ωB97M-V_charge_e": 0.432, "B3LYP-D4_bond_length_Å": 0.971}, "ωB97M-V_levels_eV": {"highest filled": -9.562, "lowest empty": 0.469}, "ωB97M-V_dipole_D": 10.8, "ωB97M-V_SMD_solvation_energy_kJ_per_mol": -416.9, "CCSD_T1_diagnostic": 0.0141, "B3LYP-D4_zero_point_energy_kJ_per_mol": 400.4, "symmetry_number": 0.5, "searched": {"relaxations by the learned potential": 528, "constitutions ranked by DFT": 96, "forms that DFT began to relax": 14}, "other_forms": [{"form": "[Y(HO₂)₂(H₂O)₄]⁺", "spin": "singlet", "shape": "dodecahedral", "donors": {"O of HO₂": 2, "OH of HO₂": 2, "H₂O": 4}, "the_ligands'_movable_protons_are_on": {"O, bound to the centre": 2}, "free_energy_above_it_with_no_outer_waters_kJ_per_mol": {"ωB97M-V": -11.3, "PBE0-D3(BJ)": -17.8, "r²SCAN-D4": -10.3, "LC-ωPBE-D3(BJ)": -18.3}}, {"form": "[Y(HO₂)₂(H₂O)₆]⁺", "spin": "singlet", "shape": "capped square antiprismatic", "donors": {"O of HO₂": 2, "OH of HO₂": 1, "H₂O": 6}, "the_ligands'_movable_protons_are_on": {"O, bound to the centre": 1, "O": 1}, "free_energy_above_it_with_no_outer_waters_kJ_per_mol": {"ωB97M-V": 14.7, "PBE0-D3(BJ)": 16.2, "r²SCAN-D4": 12.6, "LC-ωPBE-D3(BJ)": 18.8}}], "forms_compared_with_outer_waters": {"about": "Each is from its own search, and as DFT left it. Their free energies are by ωB97M-V and the learned potential's vibrations, and are unsure by about 10 kJ/mol. ", "forms": [{"form": "[Y(HO₂)₂(H₂O)₅]⁺", "spin": "singlet", "shape": "capped square antiprismatic", "donors": {"OH of HO₂": 2, "O of HO₂": 2, "H₂O": 5}, "the_ligands'_movable_protons_are_on": {"O, bound to the centre": 2}, "free_energy_kJ_per_mol": 0}, {"form": "[Y(HO₂)₂(H₂O)₄]⁺", "spin": "singlet", "shape": "dodecahedral", "donors": {"O of HO₂": 2, "OH of HO₂": 2, "H₂O": 4}, "the_ligands'_movable_protons_are_on": {"O, bound to the centre": 2}, "free_energy_kJ_per_mol": 11}, {"form": "[Y(HO₂)₂(H₂O)₆]⁺", "spin": "singlet", "shape": "capped square antiprismatic", "donors": {"O of HO₂": 2, "OH of HO₂": 1, "H₂O": 6}, "the_ligands'_movable_protons_are_on": {"O, bound to the centre": 1, "O": 1}, "free_energy_kJ_per_mol": 17}]}, "its_clusters_with_outer_waters": [{"hydrogen_bonds_given_to_the_outer_waters": 11, "hydrogen_bonds_taken_from_them": 6, "ωB97M-V_charge_on_them_e": 0.29, "B3LYP-D4_bonds_to_the_centre_Å": {"O of HO₂": [2.307, 2.314], "OH of HO₂": [2.411, 2.49], "H₂O": [2.419, 2.449, 2.459, 2.471, 2.486]}, "ωB97M-V_chemical_potential_less_that_with_no_outer_waters_kJ_per_mol": -32.6}]}, {"species": "HO₂⁻", "spin": "singlet", "the_ligands'_movable_protons_are_on": {"O": 1}, "most_positive_proton": {"on": "O", "ωB97M-V_charge_e": 0.394, "B3LYP-D4_bond_length_Å": 0.971}, "ωB97M-V_most_negative_donor's_charge_e": -0.85, "ωB97M-V_levels_eV": {"highest filled": -8.121, "lowest empty": 1.699}, "ωB97M-V_dipole_D": 3.72, "ωB97M-V_SMD_solvation_energy_kJ_per_mol": -365.7, "CCSD_T1_diagnostic": 0.021, "B3LYP-D4_zero_point_energy_kJ_per_mol": 34.9, "symmetry_number": 1, "searched": {"relaxations by the learned potential": 88, "constitutions ranked by DFT": 1, "forms that DFT began to relax": 3}, "its_clusters_with_outer_waters": [{"hydrogen_bonds_given_to_the_outer_waters": 1, "hydrogen_bonds_taken_from_them": 5, "ωB97M-V_charge_on_them_e": -0.4, "ωB97M-V_chemical_potential_less_that_with_no_outer_waters_kJ_per_mol": -34.4}, {"hydrogen_bonds_given_to_the_outer_waters": 1, "hydrogen_bonds_taken_from_them": 5, "ωB97M-V_charge_on_them_e": -0.4, "ωB97M-V_chemical_potential_less_that_with_no_outer_waters_kJ_per_mol": -32.3}, {"hydrogen_bonds_given_to_the_outer_waters": 1, "hydrogen_bonds_taken_from_them": 4, "ωB97M-V_charge_on_them_e": -0.36, "ωB97M-V_chemical_potential_less_that_with_no_outer_waters_kJ_per_mol": -36.6}]}, {"species": "[Y(HO₂)₃(H₂O)₃]", "spin": "singlet", "coordination_number": 9, "shape": "irregular, and nearest to capped square antiprismatic", "bonds_to_the_centre": [{"donor": "O of HO₂", "B3LYP-D4_lengths_Å": [2.254, 2.261, 2.271], "ωB97M-V_bond_orders": [0.46, 0.45, 0.44]}, {"donor": "OH of HO₂", "B3LYP-D4_lengths_Å": [2.447, 2.461, 2.477], "ωB97M-V_bond_orders": [0.24, 0.23, 0.22]}, {"donor": "H₂O", "B3LYP-D4_lengths_Å": [2.429, 2.437, 2.463], "ωB97M-V_bond_orders": [0.29, 0.28, 0.27]}], "ωB97M-V_charges_e": {"Y": 1.32, "HO₂, on average": -0.6, "H₂O, on average": 0.16}, "the_ligands'_movable_protons_are_on": {"O, bound to the centre": 3}, "most_positive_proton": {"on": "O", "ωB97M-V_charge_e": 0.432, "B3LYP-D4_bond_length_Å": 0.97}, "ωB97M-V_levels_eV": {"highest filled": -9.283, "lowest empty": 0.597}, "ωB97M-V_dipole_D": 13.97, "ωB97M-V_SMD_solvation_energy_kJ_per_mol": -255.5, "CCSD_T1_diagnostic": 0.0158, "B3LYP-D4_zero_point_energy_kJ_per_mol": 314.5, "symmetry_number": 0.5, "searched": {"relaxations by the learned potential": 660, "constitutions ranked by DFT": 96, "forms that DFT began to relax": 12}, "other_forms": [{"form": "[Y(HO₂)₃(H₂O)₃]", "spin": "singlet", "shape": "dodecahedral", "donors": {"O of HO₂": 3, "OH of HO₂": 2, "H₂O": 3}, "the_ligands'_movable_protons_are_on": {"O": 1, "O, bound to the centre": 2}, "free_energy_above_it_with_no_outer_waters_kJ_per_mol": {"ωB97M-V": 15.5, "PBE0-D3(BJ)": 10.8, "r²SCAN-D4": 15.1, "LC-ωPBE-D3(BJ)": 13.2}}, {"form": "[Y(HO₂)₃(H₂O)₂]", "spin": "singlet", "shape": "dodecahedral", "donors": {"OH of HO₂": 3, "O of HO₂": 3, "H₂O": 2}, "the_ligands'_movable_protons_are_on": {"O, bound to the centre": 3}, "free_energy_above_it_with_no_outer_waters_kJ_per_mol": {"ωB97M-V": 9.2, "PBE0-D3(BJ)": 2.2, "r²SCAN-D4": 8.8, "LC-ωPBE-D3(BJ)": 4.0}}], "B3LYP-D4_harmonic_wavenumbers_cm⁻¹": "33 48 65 69 85 90 98 103 105 110 115 120 125 130 135 197 215 228 240 254 269 273 292 313 364 380 397 420 434 443 446 457 472 879 880 882 1241 1252 1256 1569 1569 1571 3717 3720 3722 3760 3760 3761 3835 3837 3838", "B3LYP-D4_atoms_Å": "Y 0.000 0.000 0.000; O 0.573 0.846 -2.009; O 1.859 0.270 -1.569; O -0.325 2.389 0.568; O 0.945 1.786 1.016; O 0.095 -2.083 -0.900; O -0.956 -2.264 0.123; O 1.706 -0.994 1.429; O -1.292 -0.017 2.097; O -2.223 0.315 -0.927; H 2.389 1.050 -1.327; H -0.061 2.944 -0.187; H -0.525 -2.811 0.803; H 1.833 -1.954 1.383; H 1.672 -0.779 2.374; H -1.501 0.851 2.479; H -2.134 -0.499 2.085; H -2.674 1.147 -0.716; H -2.871 -0.383 -0.739", "its_clusters_with_outer_waters": [{"hydrogen_bonds_given_to_the_outer_waters": 9, "hydrogen_bonds_taken_from_them": 9, "ωB97M-V_charge_on_them_e": 0.04, "B3LYP-D4_bonds_to_the_centre_Å": {"O of HO₂": [2.286, 2.302, 2.333], "OH of HO₂": [2.434, 2.467, 2.488], "H₂O": [2.391, 2.412, 2.442]}, "ωB97M-V_chemical_potential_less_that_with_no_outer_waters_kJ_per_mol": -45.9}], "the_first_cluster's_B3LYP-D4_atoms_Å": "Y 0.000 0.000 0.000; O 1.250 0.562 -1.829; O 2.274 -0.018 -0.957; O -0.355 2.459 0.125; O 0.646 1.939 1.060; O 0.136 -2.214 -0.723; O -1.053 -2.190 0.137; O 1.318 -0.808 1.852; O -1.867 0.209 1.560; O -1.658 0.271 -1.701; H 2.745 0.779 -0.584; H 0.191 2.889 -0.597; H -0.813 -2.725 0.950; H 1.696 -1.692 1.637; H 0.718 -0.954 2.623; H -2.203 1.125 1.736; H -2.641 -0.348 1.322; H -2.611 0.410 -1.477; H -1.611 -0.498 -2.321; O 1.950 -3.310 0.901; H 1.354 -2.994 0.165; H 2.791 -3.562 0.495; O 3.184 2.222 0.243; H 3.750 2.017 1.002; H 2.255 2.245 0.604; O -0.466 -3.559 2.379; H -0.484 -2.808 3.010; H 0.478 -3.691 2.168; O -0.089 2.813 3.438; H 0.353 3.659 3.605; H 0.246 2.498 2.543; O 0.067 0.939 5.415; H 0.073 1.652 4.726; H 0.990 0.854 5.698; O 1.179 3.218 -1.922; H 1.344 2.233 -1.967; H 2.013 3.594 -1.600; O -3.737 -1.594 0.566; H -2.969 -2.066 0.186; H -4.238 -2.251 1.072; O -4.289 0.598 -1.006; H -4.368 1.364 -0.416; H -4.276 -0.182 -0.407; O -1.036 -1.987 -3.148; H -0.304 -1.585 -3.668; H -0.597 -2.198 -2.281; O -0.671 -1.090 3.719; H -1.202 -0.588 3.060; H -0.418 -0.427 4.408; O -2.462 2.842 1.934; H -1.906 2.977 1.139; H -1.807 2.960 2.656; O 1.173 -0.629 -4.209; H 1.952 -1.195 -4.314; H 1.279 -0.198 -3.312"}], "run_times": ["a search by a learned potential (OrbMol-v2, with a cheap continuum), with single points by B3LYP-D4 in C-PCM water in PySCF, 3 runs (3 to 28 atoms): 18 to 608 s each on 8 vCPUs (AMD EPYC).", "relaxation of the likeliest forms by B3LYP-D4 in C-PCM water, in PySCF, 7 runs (16 to 28 atoms): 99 to 1,319 s each on 8 vCPUs (AMD EPYC).", "a search by a learned potential (OrbMol-v2, with a cheap continuum), with single points and forces by B3LYP-D4 in C-PCM water in PySCF, 2 runs (28 atoms): 903 to 961 s each on 8 vCPUs (AMD EPYC).", "relaxation of the likeliest forms by B3LYP-D4 in C-PCM water, in PySCF, 2 runs (3 atoms): 17 to 31 s each on 4 vCPUs (AMD EPYC).", "vibrations by B3LYP-D4 in C-PCM water, in PySCF, 2 runs (3 atoms): 5 to 7 s each on 4 vCPUs (AMD EPYC).", "def2-TZVPD single points in PySCF, in four functionals in SMD water, and in ωB97M-V also in C-PCM and a vacuum, 14 runs (3 to 25 atoms): 11 to 1,209 s each on 4 vCPUs (AMD EPYC, Intel Xeon).", "def2-TZVPD single points in PySCF, in four functionals in SMD water, and in ωB97M-V also in C-PCM and a vacuum, 2 runs (28 atoms): 723 to 766 s each on 8 vCPUs (AMD EPYC, Intel Xeon).", "vibrations by B3LYP-D4 in C-PCM water, in PySCF, 6 runs (16 to 25 atoms): 197 to 740 s each on 16 vCPUs (AMD EPYC).", "a search of outer waters by a learned potential (OrbMol-v2, with a cheap continuum), 7 runs (39 to 61 atoms): 526 to 1,255 s each on 32 vCPUs (AMD EPYC, Intel Xeon).", "relaxation with outer waters by B3LYP-D4 in C-PCM water, in PySCF, 7 runs (39 to 61 atoms): 289 to 1,671 s each on 16 vCPUs (AMD EPYC, Intel Xeon).", "def2-TZVPD single points in PySCF, in three functionals in SMD water, 4 runs (55 to 61 atoms): 660 to 1,155 s each on 32 vCPUs (AMD EPYC, Intel Xeon).", "vibrations with outer waters by B3LYP-D4 in C-PCM water, in PySCF, 8 runs (39 to 58 atoms): 663 to 2,378 s each on 32 vCPUs (AMD EPYC, Intel Xeon).", "def2-TZVPD single points in PySCF, in three functionals in SMD water, 3 runs (39 atoms): 1,070 to 1,214 s each on 8 vCPUs (AMD EPYC).", "a search by a learned potential (OrbMol-v2, with a cheap continuum), with single points by B3LYP-D4 in C-PCM water in PySCF (28 atoms): 468 s on 16 vCPUs (AMD EPYC).", "relaxation of the likeliest forms by B3LYP-D4 in C-PCM water, in PySCF (28 atoms): 927 s on 16 vCPUs (AMD EPYC).", "a search by a learned potential (OrbMol-v2, with a cheap continuum), with single points and forces by B3LYP-D4 in C-PCM water in PySCF, 2 runs (28 atoms): 615 to 652 s each on 16 vCPUs (AMD EPYC)."]}